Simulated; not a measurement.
{"formula": "Rb2NaP", "space_group": "P6_3/mmc", "property": "lattice thermal conductivity", "of": {"temperature_K": 300}, "method": {"name": "the phonons' Boltzmann equation with three-phonon, four-phonon and isotope scattering, and wave-like tunnelling between branches, on forces from r²SCAN+rVV10", "program": "Our DFT code, phono3py 4.13 and FourPhonon 1.3, with our own scripts for the force constants", "known_error": "In our test of r²SCAN near 300 K on 7 crystals with such strongly damped phonons, it was typically a factor of 1.4 from the measured value, and mostly too low."}, "notes": ["The crystal is taken as perfectly ordered, and any mixing of its elements on one kind of site, as in a solid solution, would usually lower the conductivity, and greatly if their masses differ widely.", "The conductivity is a mean over directions, for the perfect lattice as it is at 0 K, whether or not that survives to this temperature.", "The force constants were fitted to the forces in 78 randomly displaced supercells, with Born charges found by perturbation theory in our DFT code with r²SCAN.", "The strongest bonds set the cubic forces' share, which says little of a loosely held atom.", "The carriers' medians are weighted by the heat that each mode carries, and that of the free path needn't be the product of the other two. These medians follow whichever modes still carry the heat, so more scattering can raise them.", "Branches are counted from the lowest at each wavevector.", "The phonons' mesh has 1,183 wavevectors, and a listed mode's share of the heat is that of all its equivalent wavevectors together. The modes nearest Γ also stand for the longer waves that the mesh misses, so their shares, and those of the lowest frequencies, depend on the mesh.", "Tunnelling between branches is in the conductivity, and is left out of the shares of the heat and of the medians.", "Wavevectors q are in the reciprocal axes of the conventional cell."], "caution": "Some of these results are doubtful; see the notes after them.", "structure": {"cell": {"a": 5.275, "c": 10.976}, "sites": [["Rb", "4f", "1/3", "2/3", 0.5868], ["Na", "2b", 0, 0, 0.25], ["P", "2c", "1/3", "2/3", 0.25]], "relaxed_in": "r²SCAN+rVV10", "starting_structure": "a calculated one, made by putting other elements into a structure from the Materials Project or the Crystallography Open Database and relaxing it with the learned potential PET-OMat"}, "values": {"conductivity_W_per_m_K": 1.0, "conductivity_by_axis_W_per_m_K": {"a": 1.0, "b": 1.0, "c": 1.0}, "isotopically_pure_conductivity_W_per_m_K": 1.0, "conductivity_in_100_nm_grains_W_per_m_K": 0.87, "conductivity_by_axis_within_one_100_nm_grain_W_per_m_K": {"a": 0.88, "b": 0.88, "c": 0.86}, "frequency_below_which_heat_is_carried_in_100_nm_grains_cm-1": {"50%": 45, "90%": 146}, "percent_of_heat_by_the_lowest_three_branches_in_100_nm_grains": 46, "lattice_thermal_diffusivity_mm2_per_s": 0.84, "isochoric_heat_capacity_MJ_per_m3_K": 1.22, "heat_carriers": {"median_free_path_nm": 8.6, "median_speed_km_per_s": 1.7, "median_lifetime_ps": 4.5, "percent_of_heat_capacity_that_carries_half_the_heat": 2.2}, "frequency_below_which_heat_is_carried_cm-1": {"50%": 40, "90%": 142}, "percent_of_heat_by_frequency_cm-1": {"0 to 20": 22, "20 to 40": 28, "40 to 60": 21, "60 to 80": 11, "80 to 100": 3, "100 to 120": 0, "120 to 140": 4, "140 to 160": 8, "over 160": 3}, "percent_of_heat_by_branch": {"1": 16, "2": 18, "3": 20, "4": 7, "5": 8, "6": 5, "7 to 24": 26}, "modes_that_carry_the_most_heat": [{"branch": 3, "at": "q = (1/13, 0, 1/7)", "equivalent_wavevectors": 12, "frequency_cm-1": 24, "speed_km_per_s": 3.3, "lifetime_ps": 16, "percent_of_heat": 4.7}, {"branch": 3, "at": "q = (1/13, 0, 0)", "equivalent_wavevectors": 6, "frequency_cm-1": 19, "speed_km_per_s": 3.4, "lifetime_ps": 21, "percent_of_heat": 4.1}, {"branch": 2, "at": "q = (1/13, 0, 0)", "equivalent_wavevectors": 6, "frequency_cm-1": 11, "speed_km_per_s": 1.9, "lifetime_ps": 49, "percent_of_heat": 3.0}, {"branch": 1, "at": "q = (1/13, 0, 1/7)", "equivalent_wavevectors": 12, "frequency_cm-1": 13, "speed_km_per_s": 1.8, "lifetime_ps": 29, "percent_of_heat": 2.5}, {"branch": 3, "at": "q = (0, 0, 1/7)", "equivalent_wavevectors": 2, "frequency_cm-1": 13, "speed_km_per_s": 3.0, "lifetime_ps": 55, "percent_of_heat": 2.1}, {"branch": 2, "at": "q = (1/13, 0, 1/7)", "equivalent_wavevectors": 12, "frequency_cm-1": 14, "speed_km_per_s": 1.9, "lifetime_ps": 21, "percent_of_heat": 2.1}, {"branch": 1, "at": "q = (1/13, 0, 0)", "equivalent_wavevectors": 6, "frequency_cm-1": 11, "speed_km_per_s": 1.9, "lifetime_ps": 31, "percent_of_heat": 1.9}, {"branch": 3, "at": "q = (1/13, 0, 2/7)", "equivalent_wavevectors": 12, "frequency_cm-1": 33, "speed_km_per_s": 3.0, "lifetime_ps": 7.0, "percent_of_heat": 1.4}], "heat_capacity_weighted_anharmonic_linewidth_percent_of_frequency": 5.0, "cubic_forces_at_classical_thermal_displacements_percent_of_harmonic": 23, "four_phonon_percent_of_heat_carrying_phonons_scattering": 12, "tunnelling_percent_of_conductivity": 11}, "ground_state": {"method": "r²SCAN+rVV10", "program": "our DFT code", "energy_above_hull_meV_per_atom": 0, "magnetic_order": "none"}, "repeats": [{"of": "the phonons' Boltzmann equation", "report": ["Lattice thermal conductivity at 300 K: 1.03 W/(m K), as a mean over directions. phono3py solved the phonons' Boltzmann equation with three-phonon and isotope scattering, and FourPhonon's rates of four-phonon scattering. The force constants were fitted to the forces of VASP's r²SCAN+rVV10 in 78 randomly displaced supercells, with Born charges found by perturbation theory in our DFT code with r²SCAN. VASP repeated the displaced supercells, on our DFT code's structure, and its restoring forces differ by 1.0%. The whole fit was made again, to its forces alone.", "It is 1.04 in the plane of a and b, and 1.01 along c.", "The heat capacity is 1.22 MJ/(m³ K). In displacements as large as classical thermal motion's, the cubic forces are 23% of the harmonic ones. The strongest bonds set that figure, which says little of a loosely held atom. Over all the modes, most of which carry little heat, the phonons' widths are on average 4.9% of their frequencies. Four-phonon collisions make 13% of the scattering of those that carry the heat.", "Half of the heat is carried by phonons below 40 cm⁻¹, and nine tenths below 142, in a spectrum that reaches 221 and whose widest gap runs from 100 to 111. Half is carried by free paths of over 8.5 nm, in modes that hold 2.3% of the heat capacity. Half is carried by phonons that are faster than 1.7 km/s, and half by those that live longer than 4.5 ps. These medians follow whichever modes still carry the heat, so more scattering can raise them.", "It would be 14% higher without four-phonon scattering, the same with one isotope of each element, and 1% lower by relaxation times, which treat every collision as resisting the flow. Tunnelling between modes gives 11% of it, or 0.12 W/(m K), which is left out of the shares of the heat above. Our own correction for the longest sound waves, which phono3py's mesh samples poorly, gives 8% of it. In grains of 100 nm, whose walls scatter every phonon, it is 0.87 W/(m K), or 84% as much. That includes 0.12 W/(m K) of tunnelling, which was calculated again with the walls' scattering added to the modes' widths. Tunnelling isn't calculated again for the mean values without four-phonon scattering and with one isotope of each element, but is held at 0.12 W/(m K).", "At 300 K its phonons are strongly damped. Heat then also shifts their frequencies, which is left out, and can change the value by a third or more.", "Any Born charges are our DFT code's, and the same programs solved the Boltzmann equation for both."], "run_times": {"this_calculation": ["phono3py and FourPhonon, phonon Boltzmann transport with three-phonon scattering and randomly sampled four-phonon processes, after a fit of force constants to given forces (8 atoms, 1,183 three-phonon q-points): 94 s on 16 vCPUs (AMD EPYC)."]}}], "notes_on_the_results": {"notes": ["The conductivity would be 13% higher without four-phonon scattering, and 1% lower in the relaxation-time approximation.", "Our own correction for the longest sound waves, which phono3py's mesh samples poorly, gives 8% of the conductivity.", "The grains' walls are taken to scatter every phonon. The conductivity in grains includes 0.12 W/(m K) of tunnelling, which was calculated again with the walls' scattering added to the modes' widths. The values by axis within one grain include tunnelling.", "Tunnelling isn't calculated again for the mean values without four-phonon scattering and with one isotope of each element, but is held at 0.12 W/(m K).", "By the fitted force constants, the lowest optical mode at Γ is 53 cm⁻¹, moving the atoms mostly perpendicular to c, with 69% of its kinetic energy on Rb, 18% on P and 13% on Na; and the lowest mode of the waves that double the cell, at A, is 29 cm⁻¹, moving the atoms mostly perpendicular to c, with 77% of its kinetic energy on Rb and 13% on P. Under 40 cm⁻¹ the fit can be off by tens of cm⁻¹, and can hide a weak instability. A mode can be low because its atoms are heavy, so these shares needn't show which atom is held most loosely.", "At 300 K its phonons are strongly damped. Heat then also shifts their frequencies, which is left out, and can change the value by a third or more.", "A separate calculation of its harmonic spectrum, by frozen waves, found no imaginary mode at its own wavevectors.", "The remaining notes are on the crystal's structure and ground state.", "At its size, the gap in r²SCAN+rVV10 is typically 20 to 40% too narrow, by our tests, and can be under half the real one."]}, "run_times": {"this_property": ["Our DFT code, r²SCAN+rVV10 single point, 72 runs: from 5 s (24 atoms, 16 k-points) to 35 s (40 atoms, 2×2×2 k-mesh) on 16 vCPUs, summing to 17 min.", "Our DFT code, r²SCAN+rVV10 single point, 10 runs (24 atoms, 2×2×2 k-mesh): 16 to 31 s each on 4 vCPUs (Intel Xeon), summing to 4.3 min.", "Our DFT code, r²SCAN DFPT permittivity and Born charges with their ground state (8 atoms, 196 k-points, further k-points of its own for the field's response): 21 s on 16 vCPUs (Intel Xeon).", "phono3py and FourPhonon, phonon Boltzmann transport with three-phonon scattering and randomly sampled four-phonon processes, after a fit of force constants to given forces (8 atoms, 1,183 three-phonon q-points): 2.3 min on 16 vCPUs (AMD EPYC)."]}}